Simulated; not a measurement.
{"formula": "FeSe", "space_group": "P4/nmm", "property": "relaxed structure and ground state", "method": {"name": "PBE+U (U = 3.5 eV on Fe)", "program": "dft", "in_general": "The crystal is relaxed with density functional theory in a plane-wave PAW code, using PBE+U, with spin. That is PBE, a GGA functional, with Dudarev's U of 2.4 eV on V, 2.8 eV on Cr, 3.9 eV on Mn, 3.5 eV on Fe, 3.32 eV on Co, 6.2 eV on Ni, 4.38 eV on Mo and 6.2 eV on W. DFT starts from a learned potential's guess (PET-MAD or PET-OMat) where that lies near the starting structure, and from the starting structure too where the guess goes far. A few collinear magnetic orders are tried wherever a moment survives, and the relaxation keeps the starting symmetry unless such an order, or an order of the orbitals, lowers it. All this is at 0 K, for perfectly ordered crystals, without zero-point energy, spin–orbit coupling or long-range dispersion forces. Each U acts on the metal's d orbitals, made orthogonal to its neighbours' orbitals. The values are those that Wang et al. use (2021, Sci. Rep. 11, 15496), but we refitted V's, Cr's and Fe's to measured enthalpies, since theirs act on other orbitals and are too strong on these. With a U the d electrons can settle in several states. So where a magnetic ion's electrons have a choice of orbitals, or a magnet has little or no gap, the DFT code searches for the lowest state within the cell. Where its orbitals have less symmetry than the crystal, the atoms are free to follow.", "caveats": ["The U was chosen for oxides and halides. In our tests with r²SCAN and its own U on 17 magnetic insulators of Cr to Ni with S, Se or Te, the gaps missed the measured ones by 0.6 eV on average with that U, and by 0.7 without. Those of Cr and Mn stayed too narrow, and those of FePS₃, La₂Co₂O₃Se₂ and NiS₂ became about 1 eV too wide. It also gave gaps of about 1.5 eV to NiS, which is probably a metal (Panda et al., arXiv:1311.7443), and to FeS as it relaxed from NiS's structure, though its real form has 0.04 (quoted by Ricci and Bousquet, arXiv:1511.01327)."]}, "notes": ["The U was chosen for oxides and halides. In our tests with r²SCAN and its own U on 17 magnetic insulators of Cr to Ni with S, Se or Te, the gaps missed the measured ones by 0.6 eV on average with that U, and by 0.7 without. Those of Cr and Mn stayed too narrow, and those of FePS₃, La₂Co₂O₃Se₂ and NiS₂ became about 1 eV too wide. It also gave gaps of about 1.5 eV to NiS, which is probably a metal (Panda et al., arXiv:1311.7443), and to FeS as it relaxed from NiS's structure, though its real form has 0.04 (quoted by Ricci and Bousquet, arXiv:1511.01327)."], "caution": "Some of these results are doubtful; see the notes after them.", "structure": {"origin_choice": 2, "cell": {"a": 4.257, "c": 6.086}, "sites": [["Fe", "2a", 0.75, 0.25, 0], ["Se", "2c", 0.25, 0.25, 0.224]], "relaxed_in": "PBE+U (U = 3.5 eV on Fe)", "starting_structure": "a measured one from the Crystallography Open Database", "before_relaxation": {"space_group": "P4/nmm", "origin_choice": 2, "cell": {"a": 3.774, "c": 5.522}, "sites": [["Fe", "2a", 0.75, 0.25, 0], ["Se", "2c", 0.25, 0.25, 0.2653]]}}, "values": {"volume_Å3_per_atom": 27.58, "density_g_per_cm3": 4.06, "band_gap_eV": 1.71, "least_direct_gap_eV": 2.2, "magnetic_order": "antiferromagnetic", "net_spin_moment_μB_per_formula_unit": 0.0, "largest_atomic_spin_moment_μB": 3.34}, "measured": ["Measured at 295 K: a = 3.774 Å and c = 5.522 Å (Greenfield et al., Chemistry of Materials, 2014; COD 4002152). The relaxed volume is 40.2% larger. In the measured cell, the relaxed fractional coordinates put every atom within 0.23 Å of its measured place. One Fe atom's 4 nearest Se in the measured crystal lie at a mean of 2.39 Å, and in the relaxed one the same atoms lie at a mean of 2.53 Å. Either the calculation or the measurement may be at fault, since published coordinates are often much less sure than the cell."], "notes_on_the_results": {"notes": ["Relaxed FeSe: space group P4/nmm, 4 atoms in the primitive cell, 27.58 Å³ per atom, 4.06 g/cm³", "Neighbours: Fe has 4 Se at 2.53 Å and 4 Fe at 3.01 Å [FeSe₄ tetrahedron, angles 107 to 115°]. Se has 4 Fe at 2.53 Å.", "The strongest bonds, judged by their lengths, form layers, and the shortest contact between those is Se–Se at 4.51 Å.", "DFT ends in this structure both from the starting structure and from a learned potential's guess.", "Formation energy: not given, since in PBE+U it is measured from an energy of Fe fitted to oxides and halides, which may not hold here. In our tests in r²SCAN+U such fitted energies put FeS₂, MoS₂, VN, WC and NiAl 0.3 to 0.6 eV per atom above their measured enthalpies.", "Energy above competing phases: not given, for the same reason.", "Magnetism: antiferromagnetic, with no net moment. Spins are opposed in all of the Fe–Fe pairs at 3.01 Å and in none at 4.26 Å. The spins form alternating (100) layers, 2.1 Å apart. The moments within atomic spheres, whose radii are about 0.4 of each atom's shortest bond and so grow with it, are Fe ±3.34 μB.", "This is the lowest state found from 23 collinear starts. On one structure close to the final one, rougher runs with fewer k-points give the states these energies in meV per Fe, by the share of Fe–Fe pairs that are opposed: all at 3.01 Å and all at 6.09 Å, −241; this order (all at 3.01 Å and none at 6.09 Å), −241; half at 3.01 Å and all at 6.09 Å, −205; half at 3.01 Å and none at 6.09 Å, −153; parallel, 0. With each relaxed and with the full k-points, this state lies 236 meV per Fe below parallel spins. The order that is lowest in the list has no final run to set against this one, so the pattern of the opposed spins is in doubt. The list leaves out further states, from +24 up.", "Occupations of the d shells' natural orbitals, out of 1 for each spin, with U = 3.5 eV on Fe: Fe, majority 0.99 × 5 and minority 0.98, 0.23, 0.10 × 3.", "These electrons may settle in several states, and this is the lowest that a search found in this cell. A run that starts from free atoms' orbitals, with high parallel spins, ends instead in a metal. That lies 66 meV per atom above the lowest state that a search of the orbitals finds, with both on a starting guess that a learned potential had relaxed and DFT hadn't.", "Band gap (PBE+U): 1.71 eV, indirect, from a point near k = (0.31, 0, 0.5) to A. The least direct gap is 2.20 eV, at a point near k = (0.15, 0.15, 0.47). Here k is in the reciprocal axes of the conventional cell."], "on_the_method": {"caveats": ["The order that is lowest in the list has no final run to set against this one, so the pattern of the opposed spins is in doubt.", "Formation energy: not given, since in PBE+U it is measured from an energy of Fe fitted to oxides and halides, which may not hold here. In our tests in r²SCAN+U such fitted energies put FeS₂, MoS₂, VN, WC and NiAl 0.3 to 0.6 eV per atom above their measured enthalpies.", "Its layers, chains or molecules are all but unbound in this functional, so its volume probably depends on where the relaxation stopped."]}}, "run_times": {"this_calculation": ["PBE+U single point, 3 runs (4 atoms): from 4 s (108 k-points, spin-polarised) to 10 s (96 k-points, light settings) on 4 vCPUs (AMD EPYC), summing to 18 s.", "PBE+U search for the lowest filling of the orbitals, 3 runs (4 atoms, 32 k-points, spin-polarised, light settings): 2 to 41 s each on 4 vCPUs (AMD EPYC), summing to 74 s.", "PBE+U single point, 34 runs (spin-polarised): from 4 s (4 atoms, 392 k-points, light settings) to 23 s (4 atoms, 432 k-points) on 4 vCPUs, summing to 4.7 min.", "PBE+U relaxation, 7 runs (4 atoms, spin-polarised): from 5 s (96 k-points, 2 steps) to 20 s (490 k-points, 13 steps) on 4 vCPUs (AMD EPYC), summing to 89 s.", "PBE+U single point with band energies, 3 runs (4 atoms, 360 k-points, spin-polarised): from 9 s (bands at 80 k-points) to 13 s (bands at 30 k-points) on 4 vCPUs (AMD EPYC), summing to 33 s.", "Together these used 33 vCPU-minutes."]}}